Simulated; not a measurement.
{"material": "In₀.₂₅Al₀.₇₅N/Al₀.₃₁₂₅Ga₀.₆₈₇₅N on GaN(0001)", "family": "junctions of wurtzite nitrides and oxides", "design": {"substrate": "GaN", "face": "0001", "first": "In0.25Al0.75N", "second": "Al0.3125Ga0.6875N"}, "junction": "In₀.₂₅Al₀.₇₅N/Al₀.₃₁₂₅Ga₀.₆₈₇₅N on GaN(0001)", "substrate": "GaN", "face": "0001", "method": "VASP 6.6.1, with our DFT code for larger cells. Each layer is strained to the substrate's lattice and relaxed in r²SCAN+rVV10. Its band edges are HSE06's, plus the shift that spin–orbit coupling gives the valence edge in r²SCAN. A superlattice of the two, relaxed in r²SCAN, lines them up. An alloy's conduction edge is the centre of its lowest unfolded valley. For the first layer, our DFT code then relaxed the small cell and several random ones of 256 atoms in r²SCAN+rVV10, under the same strain, and calculated their levels in HSE06. The random cells' mean edges take the place of the small cell's. They are lined up with that cell by the mean potential at their atoms. The two programs' energies are matched at the small cell's highest filled and lowest empty levels, and our DFT code's unfolded weights are scaled to match VASP's in the small cell. The superlattice, the spin–orbit shift and the structures that are shown are the small cell's.", "check_against_measurements": {"summary": "Against ten measured wurtzite junctions, all with GaN or ZnO as one side, changes in the barrier for holes were worse than predicting none. That comes from ScAlN on GaN, which missed a second-hand value (Jin et al., 2020, as quoted by Lonergan et al., 2026) by 0.79 eV. Our DFT code gives the same barrier within 0.01, and the cause is unchecked. Scandium was left out of these rules after that was seen. The other nine missed by 0.07 on average, where their measured barriers average only 0.11 and none is over 0.25, so they miss the bar too. Of four barriers for electrons, two came out at about half the measured value, and one at over twice it. Larger barriers are unchecked, and the gaps weren't scored.", "properties": {"barrier for electrons": {"bar": "missed, with only four measured junctions against the six needed, which were 0.18 eV off on barriers that average 0.33", "least_change_taken_as_resolved": "0.35 eV"}, "barrier for holes": {"bar": "missed, with an error in a change of 0.25 eV, or 0.09 without one junction with scandium, where predicting no change has 0.17 and the bar is half of that", "least_change_taken_as_resolved": "0.35 eV"}}, "failed": {"barrier for holes, counting one junction with scandium, which was then left out of the family": "an error in a change of 0.25 eV, against a bar of 0.09 and 0.17 for predicting no change"}}, "limits": "The atoms are at rest and the interfaces abrupt. Each layer is taken as coherent and uniform, whether or not it could be grown so. This method's gaps are mostly too small, by up to about 0.3 eV in cubic III–V compounds, 0.5 in cubic II–VI ones and 0.9 in ZnO, so it can close a narrow gap that is really open. On this polar face the layers' polarisation gives them fields. The barriers are the steps at the interfaces, without those. In the first layer, the small cell lines indium up in a chain, which tends to lift and split its top valence levels. That is why the edges are from larger cells. The splitting and the structures that are shown, the superlattice's too, have the chain, and aren't the random alloy's. The random cells' standard errors are only from the scatter between them, and their edges aren't known to have converged with their size. In the first layer, the highest level of some random cells is a tail state with little of Γ's weight, and their band itself lies lower. The alloy of the second layer has only its small cell. An alloy's small cell can split its top valence bands without any strain, which lifts its valence edge. The small cell also mixes the valleys, so the conduction edge can lie 0.3 eV or more above the cell's lowest level, and is then uncertain by about 0.1. The line-up is the mean over two cuts of the alloy's cell, of which the first is shown. The check against measurements was made without the larger cells, so it doesn't test that step.", "definition": "A barrier is the step in energy that a carrier meets in passing from the first layer into the second, as the mean of the superlattice's two interfaces. For electrons it is the second layer's conduction edge less the first's, and for holes the first layer's valence edge less the second's.", "barriers_eV": {"HSE06": {"electrons": 0.319, "holes": -0.08}, "HSE06 with spin–orbit coupling": {"electrons": 0.319, "holes": -0.084}}, "alignment_as_calculated": "of type II, with electrons in the first layer and holes in the second, whose edges lie 3.48 eV apart, though its smaller barrier is near enough to zero for the method's error to change the type", "fields_along_0001_in_the_superlattices_layers_MV_per_cm": [-0.5, 0.8], "first_layer": {"material": "In0.25Al0.75N", "cell": "one special quasirandom structure of 32 atoms, and 12 random cells of 256 for its edges", "unstrained_a_by_Vegards_law_A": 3.212, "mean_strain_in_plane_percent": -0.93, "strain_along_growth_axis_percent": 0.93, "mean_tensile_stress_in_plane_GPa": -3.3, "mean_bond_lengths_A": {"Al–N": 1.905, "In–N": 2.1}, "band_gap_eV": {"HSE06": 3.557, "HSE06 with spin–orbit coupling": 3.56}, "standard_errors_of_the_random_cells_mean_eV": {"valence_edge": 0.025, "conduction_edge": 0.009, "gap": 0.03}, "small_cells_HSE06_valleys_above_its_own_conduction_edge_eV": {"Γ": [0.0], "U": [1.8, 1.79, 1.79], "K": [2.21], "M": [2.65, 2.62, 2.6]}, "small_cells_r2SCAN_splitting_of_top_two_valence_bands_by_strain_and_its_low_symmetry_eV": 0.212, "small_cells_own_highest_level_above_the_valence_edge_eV": 0.071, "structure_before_relaxing": {"cell_A": [[6.364, 0.0, 0.0], [-3.182, 5.511, 0.0], [0.0, 0.0, 10.37]], "symbols": ["In", "N", "Al", "N", "Al", "N", "Al", "N", "Al", "N", "In", "N", "Al", "N", "Al", "N", "Al", "N", "Al", "N", "In", "N", "Al", "N", "Al", "N", "Al", "N", "In", "N", "Al", "N"], "positions_A": [[0.0, 1.837, 1.296], [0.0, 1.837, 3.241], [1.591, 0.919, 3.889], [1.591, 0.919, 0.648], [0.0, 1.837, 6.481], [0.0, 1.837, 8.426], [1.591, 0.919, 9.074], [1.591, 0.919, 5.833], [-1.591, 4.593, 1.296], [-1.591, 4.593, 3.241], [0.0, 3.674, 3.889], [0.0, 3.674, 0.648], [-1.591, 4.593, 6.481], [-1.591, 4.593, 8.426], [0.0, 3.674, 9.074], [0.0, 3.674, 5.833], [3.182, 1.837, 1.296], [3.182, 1.837, 3.241], [4.773, 0.919, 3.889], [4.773, 0.919, 0.648], [3.182, 1.837, 6.481], [3.182, 1.837, 8.426], [4.773, 0.919, 9.074], [4.773, 0.919, 5.833], [1.591, 4.593, 1.296], [1.591, 4.593, 3.241], [3.182, 3.674, 3.889], [3.182, 3.674, 0.648], [1.591, 4.593, 6.481], [1.591, 4.593, 8.426], [3.182, 3.674, 9.074], [3.182, 3.674, 5.833]]}, "structure_after_relaxing": {"cell_A": [[6.364, 0.0, 0.0], [-3.182, 5.511, 0.0], [0.0, 0.0, 10.408]], "symbols": ["In", "N", "Al", "N", "Al", "N", "Al", "N", "Al", "N", "In", "N", "Al", "N", "Al", "N", "Al", "N", "Al", "N", "In", "N", "Al", "N", "Al", "N", "Al", "N", "In", "N", "Al", "N"], "positions_A": [[0.014, 1.835, 1.274], [0.015, 1.711, 3.361], [1.579, 0.891, 3.894], [1.717, 0.845, 0.571], [-0.004, 1.798, 6.531], [-0.014, 1.81, 8.501], [1.592, 0.897, 9.108], [1.482, 0.834, 5.826], [-1.594, 4.614, 1.245], [-1.696, 4.683, 3.125], [-0.018, 3.708, 3.943], [-0.018, 3.819, 0.591], [-1.616, 4.593, 6.532], [-1.632, 4.587, 8.469], [-0.03, 3.68, 9.098], [-0.114, 3.601, 6.071], [3.171, 1.817, 1.283], [3.17, 1.826, 3.239], [4.784, 0.911, 3.844], [4.645, 0.863, 0.628], [3.193, 1.857, 6.5], [3.18, 1.849, 8.637], [4.755, 0.915, 9.172], [4.905, 0.982, 5.718], [1.582, 4.607, 1.238], [1.694, 4.664, 3.147], [3.198, 3.702, 3.767], [3.186, 3.665, 0.696], [1.656, 4.598, 6.568], [1.603, 4.586, 8.69], [3.189, 3.671, 9.203], [3.339, 3.761, 5.649]]}}, "second_layer": {"material": "Al0.3125Ga0.6875N", "cell": "one special quasirandom structure of 32 atoms", "unstrained_a_by_Vegards_law_A": 3.157, "mean_strain_in_plane_percent": 0.79, "strain_along_growth_axis_percent": -0.25, "mean_tensile_stress_in_plane_GPa": 3.8, "mean_bond_lengths_A": {"Al–N": 1.904, "Ga–N": 1.953}, "band_gap_eV": {"HSE06": 3.796, "HSE06 with spin–orbit coupling": 3.795}, "HSE06_valleys_above_conduction_edge_eV": {"Γ": [0.0], "U": [1.82, 1.82, 1.81], "K": [2.54], "M": [2.58, 2.58, 2.59]}, "r2SCAN_splitting_of_top_two_valence_bands_by_strain_and_the_cells_low_symmetry_eV": 0.028, "structure_before_relaxing": {"cell_A": [[6.364, 0.0, 0.0], [-3.182, 5.511, 0.0], [0.0, 0.0, 10.182]], "symbols": ["Al", "N", "Ga", "N", "Al", "N", "Ga", "N", "Al", "N", "Ga", "N", "Ga", "N", "Ga", "N", "Ga", "N", "Al", "N", "Ga", "N", "Ga", "N", "Al", "N", "Ga", "N", "Ga", "N", "Ga", "N"], "positions_A": [[0.0, 1.837, 1.273], [0.0, 1.837, 3.182], [1.591, 0.919, 3.818], [1.591, 0.919, 0.636], [0.0, 1.837, 6.364], [0.0, 1.837, 8.273], [1.591, 0.919, 8.909], [1.591, 0.919, 5.727], [-1.591, 4.593, 1.273], [-1.591, 4.593, 3.182], [0.0, 3.674, 3.818], [0.0, 3.674, 0.636], [-1.591, 4.593, 6.364], [-1.591, 4.593, 8.273], [0.0, 3.674, 8.909], [0.0, 3.674, 5.727], [3.182, 1.837, 1.273], [3.182, 1.837, 3.182], [4.773, 0.919, 3.818], [4.773, 0.919, 0.636], [3.182, 1.837, 6.364], [3.182, 1.837, 8.273], [4.773, 0.919, 8.909], [4.773, 0.919, 5.727], [1.591, 4.593, 1.273], [1.591, 4.593, 3.182], [3.182, 3.674, 3.818], [3.182, 3.674, 0.636], [1.591, 4.593, 6.364], [1.591, 4.593, 8.273], [3.182, 3.674, 8.909], [3.182, 3.674, 5.727]]}, "structure_after_relaxing": {"cell_A": [[6.364, 0.0, 0.0], [-3.182, 5.511, 0.0], [0.0, 0.0, 10.204]], "symbols": ["Al", "N", "Ga", "N", "Al", "N", "Ga", "N", "Al", "N", "Ga", "N", "Ga", "N", "Ga", "N", "Ga", "N", "Al", "N", "Ga", "N", "Ga", "N", "Al", "N", "Ga", "N", "Ga", "N", "Ga", "N"], "positions_A": [[-0.003, 1.836, 1.273], [-0.037, 1.817, 3.164], [1.582, 0.918, 3.806], [1.553, 0.902, 0.685], [-0.005, 1.835, 6.351], [-0.003, 1.839, 8.25], [1.581, 0.923, 8.928], [1.556, 0.937, 5.763], [-1.589, 4.593, 1.259], [-1.589, 4.595, 3.149], [-0.0, 3.672, 3.796], [0.002, 3.67, 0.707], [-1.587, 4.592, 6.366], [-1.588, 4.591, 8.317], [0.002, 3.665, 8.939], [0.001, 3.634, 5.753], [3.185, 1.833, 1.273], [3.216, 1.814, 3.225], [4.781, 0.917, 3.802], [4.812, 0.899, 0.68], [3.189, 1.832, 6.354], [3.184, 1.836, 8.313], [4.782, 0.921, 8.93], [4.812, 0.937, 5.706], [1.589, 4.596, 1.271], [1.587, 4.636, 3.169], [3.181, 3.681, 3.795], [3.179, 3.713, 0.695], [1.589, 4.599, 6.356], [1.588, 4.593, 8.307], [3.18, 3.676, 8.939], [3.183, 3.677, 5.742]]}}, "superlattice_before_relaxing": {"cell_A": [[6.364, 0.0, 0.0], [-3.182, 5.511, 0.0], [0.0, 0.0, 30.918]], "symbols": ["In", "N", "Al", "N", "Al", "N", "Al", "N", "Al", "N", "In", "N", "Al", "N", "Al", "N", "Al", "N", "Al", "N", "In", "N", "Al", "N", "Al", "N", "Al", "N", "In", "N", "Al", "N", "In", "N", "Al", "N", "Al", "N", "In", "N", "Al", "N", "Al", "N", "Al", "N", "Al", "N", "Al", "N", "Ga", "N", "Al", "N", "Ga", "N", "Al", "N", "Ga", "N", "Ga", "N", "Ga", "N", "Ga", "N", "Al", "N", "Ga", "N", "Ga", "N", "Al", "N", "Ga", "N", "Ga", "N", "Ga", "N", "Al", "N", "Ga", "N", "Al", "N", "Ga", "N", "Ga", "N", "Al", "N", "Al", "N", "Ga", "N"], "positions_A": [[0.014, 1.835, 1.274], [0.015, 1.711, 3.361], [1.579, 0.891, 3.894], [1.717, 0.845, 0.571], [-0.004, 1.798, 6.531], [-0.014, 1.81, 8.501], [1.592, 0.897, 9.108], [1.482, 0.834, 5.826], [-1.594, 4.614, 1.245], [-1.696, 4.683, 3.125], [-0.018, 3.708, 3.943], [-0.018, 3.819, 0.591], [-1.616, 4.593, 6.532], [-1.632, 4.587, 8.469], [-0.03, 3.68, 9.098], [-0.114, 3.601, 6.071], [3.171, 1.817, 1.283], [3.17, 1.826, 3.239], [4.784, 0.911, 3.844], [4.645, 0.863, 0.628], [3.193, 1.857, 6.5], [3.18, 1.849, 8.637], [4.755, 0.915, 9.172], [4.905, 0.982, 5.718], [1.582, 4.607, 1.238], [1.694, 4.664, 3.147], [3.198, 3.702, 3.767], [3.186, 3.665, 0.696], [1.656, 4.598, 6.568], [1.603, 4.586, 8.69], [3.189, 3.671, 9.203], [3.339, 3.761, 5.649], [0.014, 1.835, 11.682], [0.015, 1.711, 13.769], [1.579, 0.891, 14.302], [1.717, 0.845, 10.98], [-1.594, 4.614, 11.653], [-1.696, 4.683, 13.533], [-0.018, 3.708, 14.351], [-0.018, 3.819, 10.999], [3.171, 1.817, 11.691], [3.17, 1.826, 13.647], [4.784, 0.911, 14.252], [4.645, 0.863, 11.036], [1.582, 4.607, 11.646], [1.694, 4.664, 13.555], [3.198, 3.702, 14.175], [3.186, 3.665, 11.104], [-0.003, 1.836, 16.885], [-0.037, 1.817, 18.777], [1.582, 0.918, 19.419], [1.553, 0.902, 16.297], [-0.005, 1.835, 21.963], [-0.003, 1.839, 23.862], [1.581, 0.923, 24.54], [1.556, 0.937, 21.375], [-1.589, 4.593, 16.872], [-1.589, 4.595, 18.761], [-0.0, 3.672, 19.408], [0.002, 3.67, 16.319], [-1.587, 4.592, 21.978], [-1.588, 4.591, 23.929], [0.002, 3.665, 24.551], [0.001, 3.634, 21.365], [3.185, 1.833, 16.885], [3.216, 1.814, 18.837], [4.781, 0.917, 19.414], [4.812, 0.899, 16.292], [3.189, 1.832, 21.966], [3.184, 1.836, 23.925], [4.782, 0.921, 24.542], [4.812, 0.937, 21.318], [1.589, 4.596, 16.883], [1.587, 4.636, 18.781], [3.181, 3.681, 19.407], [3.179, 3.713, 16.307], [1.589, 4.599, 21.968], [1.588, 4.593, 23.919], [3.18, 3.676, 24.551], [3.183, 3.677, 21.354], [-0.003, 1.836, 27.089], [-0.037, 1.817, 28.981], [1.582, 0.918, 29.623], [1.553, 0.902, 26.501], [-1.589, 4.593, 27.076], [-1.589, 4.595, 28.965], [-0.0, 3.672, 29.612], [0.002, 3.67, 26.523], [3.185, 1.833, 27.089], [3.216, 1.814, 29.041], [4.781, 0.917, 29.619], [4.812, 0.899, 26.496], [1.589, 4.596, 27.087], [1.587, 4.636, 28.985], [3.181, 3.681, 29.611], [3.179, 3.713, 26.511]]}, "superlattice_after_relaxing": {"cell_A": [[6.364, 0.0, 0.0], [-3.182, 5.511, 0.0], [0.0, 0.0, 30.918]], "symbols": ["In", "N", "Al", "N", "Al", "N", "Al", "N", "Al", "N", "In", "N", "Al", "N", "Al", "N", "Al", "N", "Al", "N", "In", "N", "Al", "N", "Al", "N", "Al", "N", "In", "N", "Al", "N", "In", "N", "Al", "N", "Al", "N", "In", "N", "Al", "N", "Al", "N", "Al", "N", "Al", "N", "Al", "N", "Ga", "N", "Al", "N", "Ga", "N", "Al", "N", "Ga", "N", "Ga", "N", "Ga", "N", "Ga", "N", "Al", "N", "Ga", "N", "Ga", "N", "Al", "N", "Ga", "N", "Ga", "N", "Ga", "N", "Al", "N", "Ga", "N", "Al", "N", "Ga", "N", "Ga", "N", "Al", "N", "Al", "N", "Ga", "N"], "positions_A": [[0.008, 1.841, 1.264], [0.023, 1.723, 3.365], [1.589, 0.904, 3.898], [1.736, 0.866, 0.62], [0.002, 1.807, 6.546], [-0.015, 1.813, 8.523], [1.588, 0.897, 9.135], [1.485, 0.841, 5.838], [-1.584, 4.629, 1.257], [-1.688, 4.693, 3.141], [-0.005, 3.72, 3.947], [0.011, 3.843, 0.654], [-1.611, 4.6, 6.547], [-1.632, 4.589, 8.49], [-0.034, 3.68, 9.123], [-0.109, 3.608, 6.082], [3.194, 1.831, 1.285], [3.189, 1.839, 3.25], [4.798, 0.928, 3.866], [4.649, 0.864, 0.578], [3.195, 1.862, 6.519], [3.176, 1.848, 8.66], [4.753, 0.917, 9.189], [4.91, 0.991, 5.741], [1.604, 4.631, 1.263], [1.713, 4.685, 3.169], [3.211, 3.714, 3.786], [3.19, 3.682, 0.709], [1.657, 4.605, 6.587], [1.599, 4.586, 8.713], [3.188, 3.671, 9.218], [3.342, 3.766, 5.672], [-0.001, 1.825, 11.721], [-0.009, 1.695, 13.822], [1.587, 0.895, 14.309], [1.706, 0.841, 11.014], [-1.61, 4.606, 11.684], [-1.724, 4.67, 13.576], [-0.008, 3.716, 14.328], [-0.028, 3.812, 11.033], [3.167, 1.818, 11.705], [3.166, 1.827, 13.661], [4.754, 0.891, 14.294], [4.637, 0.861, 11.052], [1.582, 4.605, 11.655], [1.701, 4.664, 13.557], [3.168, 3.686, 14.234], [3.182, 3.661, 11.116], [-0.013, 1.792, 16.84], [-0.043, 1.783, 18.739], [1.578, 0.906, 19.393], [1.561, 0.868, 16.217], [-0.008, 1.829, 21.94], [-0.003, 1.839, 23.842], [1.578, 0.923, 24.531], [1.554, 0.931, 21.351], [-1.616, 4.58, 16.865], [-1.611, 4.583, 18.747], [-0.005, 3.651, 19.357], [-0.007, 3.66, 16.445], [-1.586, 4.584, 21.954], [-1.586, 4.592, 23.91], [0.002, 3.663, 24.54], [-0.003, 3.623, 21.329], [3.176, 1.823, 16.823], [3.212, 1.803, 18.788], [4.775, 0.904, 19.391], [4.784, 0.865, 16.202], [3.186, 1.822, 21.954], [3.184, 1.833, 23.914], [4.785, 0.921, 24.532], [4.806, 0.931, 21.295], [1.598, 4.584, 16.874], [1.598, 4.624, 18.765], [3.175, 3.661, 19.399], [3.17, 3.705, 16.176], [1.581, 4.59, 21.945], [1.584, 4.594, 23.901], [3.18, 3.679, 24.529], [3.179, 3.665, 21.342], [-0.0, 1.845, 27.104], [-0.031, 1.832, 29.018], [1.617, 0.922, 29.603], [1.552, 0.911, 26.498], [-1.591, 4.597, 27.064], [-1.593, 4.599, 28.952], [0.008, 3.714, 29.614], [0.006, 3.675, 26.518], [3.189, 1.85, 27.068], [3.225, 1.841, 29.011], [4.76, 0.918, 29.61], [4.819, 0.907, 26.492], [1.597, 4.601, 27.075], [1.605, 4.642, 28.971], [3.187, 3.688, 29.639], [3.182, 3.724, 26.486]]}, "run_times": ["r²SCAN+rVV10 relaxation of the 32-atom cell in our DFT code (32 atoms): 13 s on 16 vCPUs (AMD EPYC).", "HSE06 levels of the 32-atom cell in our DFT code (32 atoms): 23 s on 16 vCPUs (AMD EPYC).", "r²SCAN+rVV10 relaxation of a random cell of 256 atoms in our DFT code, 12 runs (256 atoms): 140 to 280 s each on 32 vCPUs (AMD EPYC, Intel Xeon).", "HSE06 levels of a random cell of 256 atoms in our DFT code, 12 runs (256 atoms): 11 to 18 s each on one H200."]}